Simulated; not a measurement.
{"material": "amorphous SiO₂/largely crystalline HfO₂ with an oxide layer of 75% Zr and 25% Pm", "family": "dipole layers between amorphous silica and largely crystalline hafnia", "design": {"dopant": "Zr", "codopant": "Pm", "share": 25}, "added_cations_1e14_per_cm2": {"Pm": 1.81, "Zr": 5.44}, "method": "Learned potentials made this structure. NEP89 quenched the two films, and PET-MAD relaxed them, and then, with every mass set to 25 u, melted the middle of the stack at 5000 K, held it at 3200 K for 4.5 ps, cooled it to 1400 K in 9 ps and then to 100 K, and relaxed it. r²SCAN in our DFT code at 500 eV (PAW, Γ point, dipole correction) then relaxed it for up to 12 steps, towards 0.12 eV/Å. Atoms tagged 0 stayed where the potentials put them, and those tagged 2 moved as one body. The undoped stacks' and crystalline oxides' values were calculated beforehand in our DFT code, with the same PAW files. A threshold shift is the vacuum step of a blank, which is the same stack with a layer of HfO₂, less this stack's. The learned potential is poor for open 4f shells, so it melted La in place of Pm, and only the DFT relaxation tells the two apart. There Pm is trivalent, with its 4f electrons held in the core, so their levels are left out of the gap.", "check_against_measurements": "This method missed its check: for six elements, differences between mean shifts were 0.32 V off, where 0.25 was allowed and predicting no change gives 0.44. That supports a large change's direction, and not its size. The other quantities are unchecked. No measured shift was compared for Pm. No measured shift was compared for Zr.", "limits": "There is no silicon channel, gate metal or fixed charge, and the layer was put at the interface by hand. The potentials have no explicit long-range electrostatics. PET-MAD's energies favour large dipoles more than r²SCAN's do, so it probably exaggerates differences between layers. The slab's free faces can set its gap. The melt's height is fixed by an assumed volume for each oxide, which the added thickness mostly repeats.", "note": "This is one small glass. Its step scatters from glass to glass by 0.6 to 1.2 V, depending on the layer, so only the mean of many is a prediction. A state's shares are as our DFT code divides it among the atoms, and another division would give other shares.", "caution": "Some of these results are doubtful; see the notes after them.", "zero_of_the_shifts": "The blank only adds HfO₂ to HfO₂, which should shift nothing, yet its vacuum step lies 0.26 ± 0.05 V from that of the stack with no layer, for an unknown cause. So the zero of these shifts is unsure by about that much, and those from the blank were mostly more negative than the measured ones. This layer's mean shift is negative from the blank and positive from the stack with no layer, so the calculation doesn't show which way it moves a threshold.", "threshold_shift_of_all_cells_V": {"mean": -0.224, "standard_error": 0.069, "cells": 126, "mean_from_the_stack_with_no_layer": 0.037}, "r2SCAN": {"vacuum_step_hafnia_less_silica_eV": -0.964, "slab_gap_eV": 4.264, "highest_filled_state_shares": {"Si": 0.0, "O": 0.95, "Hf": 0.05, "Zr": 0.0, "Pm": 0.0}, "lowest_empty_state_shares": {"Si": 0.02, "O": 0.38, "Hf": 0.08, "Zr": 0.43, "Pm": 0.09}, "threshold_shift_V": -0.902, "largest_force_left_eV_per_angstrom": 0.248, "dopants": {"Pm": {"effective_coordination_number": 5.6, "oxygen_bond_angstrom": 2.384, "share_of_its_oxygens_on_Si": 0.36, "share_of_its_oxygens_on_Hf": 0.45}, "Zr": {"effective_coordination_number": 4.94, "oxygen_bond_angstrom": 2.071, "share_of_its_oxygens_on_Si": 0.36, "share_of_its_oxygens_on_Hf": 0.44}}, "Si_O_Si_bridges": 43, "oxygens_on_one_Si": 10, "O_O_bonds": 0}, "structure_from_the_learned_potentials": {"cell_angstrom": [10.5, 10.5, 29.0], "elements": "Si O O O O Si O Si O O O O O O O O Si O O O O Si Si O Si Si Si Si O O O O O O O O O Si O O O Si Si O O O Si O Si Si Si Si O O Si O O O O O O O Si Si O O Si Si O Si O O O O O O O Hf O O O O O O Hf Hf Hf Hf Hf Hf Hf O O Hf Hf Hf Hf Hf Hf Hf Hf Hf Hf O O O O O Hf O O O Hf O O Hf O O O O O O O O O O O O O Hf O O Hf O O O O O Hf O O O O O Zr Zr Pm O O O Zr O Zr O O Zr O Zr O Pm O O O O O O O", "tags": "00000110011001011111111110001000100000011011111001110100100101001111111022111212111212111222212111111221221221112122111222122212221122221112211211111111111111111111111", "positions_angstrom": [[9.438, 1.567, 7.307], [3.667, 6.087, 7.466], [10.252, 8.343, 5.686], [7.912, 2.169, 7.46], [0.241, 3.894, 8.588], [8.557, 7.986, 12.345], [3.577, 7.746, 14.166], [0.986, 3.529, 7.215], [6.335, 0.138, 7.221], [6.378, 5.132, 11.347], [3.729, 9.467, 12.199], [3.45, 8.221, 8.99], [4.907, 9.695, 5.33], [1.634, 2.547, 10.415], [9.073, 8.654, 8.186], [2.545, 3.209, 12.989], [0.658, 7.009, 11.421], [8.187, 0.722, 10.589], [0.578, 5.488, 10.804], [9.103, 0.715, 19.568], [7.359, 6.13, 18.086], [4.893, 5.591, 10.892], [9.209, 0.504, 11.867], [10.023, 7.131, 12.634], [10.013, 4.891, 9.682], [6.342, 1.71, 7.576], [2.511, 9.424, 8.4], [1.383, 8.343, 5.89], [4.281, 4.917, 14.713], [2.467, 2.821, 7.337], [5.47, 8.047, 7.27], [5.261, 2.635, 6.76], [7.93, 4.125, 13.21], [9.355, 0.16, 6.526], [1.267, 4.969, 6.54], [10.402, 2.577, 6.451], [9.43, 6.233, 8.926], [3.481, 10.419, 5.741], [10.253, 1.352, 8.701], [1.902, 10.474, 9.441], [5.169, 6.299, 9.439], [2.72, 5.62, 6.22], [3.997, 10.052, 16.837], [6.762, 2.628, 11.564], [6.059, 1.729, 9.191], [4.494, 6.806, 11.889], [2.914, 2.974, 11.398], [7.583, 8.795, 5.941], [6.082, 9.27, 6.406], [6.678, 1.298, 10.631], [3.505, 7.903, 12.568], [9.304, 7.738, 9.486], [2.229, 6.995, 5.456], [0.176, 0.536, 11.204], [9.071, 9.065, 6.597], [2.196, 9.582, 5.171], [3.76, 1.592, 11.27], [1.453, 8.596, 7.496], [3.56, 4.339, 5.553], [8.231, 7.756, 10.728], [3.37, 10.364, 7.382], [0.229, 8.046, 10.238], [4.518, 7.212, 8.279], [3.714, 2.834, 6.24], [9.136, 1.668, 12.978], [8.792, 4.186, 10.548], [4.405, 0.452, 12.248], [7.548, 4.056, 11.634], [3.812, 4.314, 10.902], [0.879, 1.156, 9.901], [5.846, 0.222, 11.508], [3.457, 1.497, 5.31], [0.311, 9.817, 21.802], [3.815, 2.043, 22.011], [8.943, 2.616, 15.804], [2.4, 2.748, 16.034], [7.331, 0.254, 14.628], [7.314, 0.57, 23.391], [5.628, 3.39, 20.182], [7.31, 9.816, 21.804], [3.748, 8.862, 18.037], [5.501, 5.868, 19.747], [3.971, 3.401, 18.223], [5.562, 6.977, 23.822], [7.398, 4.712, 19.684], [3.813, 0.569, 23.39], [9.101, 1.888, 17.756], [7.34, 10.054, 19.676], [1.91, 7.363, 18.532], [2.062, 8.408, 22.287], [9.063, 3.161, 22.307], [9.061, 4.535, 23.776], [2.064, 1.72, 23.826], [9.006, 7.371, 18.454], [5.562, 8.407, 22.287], [0.394, 10.24, 19.715], [2.104, 2.326, 18.174], [5.674, 2.199, 18.528], [5.585, 7.259, 18.276], [3.75, 4.813, 19.685], [3.867, 10.077, 19.768], [7.312, 5.827, 23.401], [3.812, 5.828, 23.401], [2.196, 0.778, 19.761], [9.062, 6.976, 23.822], [5.561, 9.782, 23.754], [5.494, 8.654, 20.084], [2.06, 4.535, 23.776], [5.563, 3.159, 22.308], [0.648, 0.905, 17.846], [5.942, 2.96, 15.172], [5.603, 0.733, 19.948], [0.312, 5.826, 23.4], [2.639, 10.255, 16.028], [3.81, 4.567, 21.822], [0.313, 0.57, 23.39], [0.313, 8.833, 18.286], [2.013, 5.908, 19.962], [1.536, 5.637, 14.895], [0.311, 4.568, 21.82], [5.562, 4.535, 23.775], [7.313, 4.569, 21.821], [2.12, 8.707, 20.138], [0.312, 2.045, 22.011], [9.065, 9.78, 23.755], [2.061, 6.976, 23.82], [7.14, 0.774, 17.846], [3.812, 7.291, 22.005], [0.311, 7.29, 22.003], [9.062, 8.406, 22.287], [0.226, 6.222, 18.183], [9.085, 3.454, 20.192], [2.064, 3.159, 22.307], [9.063, 1.719, 23.829], [7.312, 7.29, 22.004], [7.314, 2.045, 22.012], [9.248, 0.112, 16.643], [3.576, 6.236, 17.974], [0.211, 4.706, 19.673], [5.565, 1.72, 23.829], [2.063, 9.782, 23.755], [2.04, 3.407, 20.013], [8.989, 8.688, 20.119], [3.808, 9.816, 21.802], [7.523, 9.665, 16.217], [3.924, 2.904, 14.653], [0.386, 3.67, 14.703], [1.631, 7.69, 16.447], [9.374, 5.406, 15.121], [4.043, 0.87, 17.878], [0.024, 7.035, 15.046], [8.888, 9.55, 12.494], [7.623, 2.152, 14.342], [7.218, 8.668, 18.182], [0.195, 9.025, 14.641], [0.702, 9.713, 16.351], [7.579, 7.394, 13.454], [3.433, 6.442, 15.611], [7.392, 3.272, 18.201], [7.008, 5.672, 14.919], [2.042, 7.426, 12.047], [4.415, 1.148, 13.703], [8.955, 7.874, 16.373], [5.422, 9.752, 16.24], [9.028, 5.943, 19.965], [0.271, 3.371, 18.05], [5.423, 6.918, 16.288]]}, "structure_after_r2SCAN": {"cell_angstrom": [10.5, 10.5, 29.0], "elements": "Si O O O O Si O Si O O O O O O O O Si O O O O Si Si O Si Si Si Si O O O O O O O O O Si O O O Si Si O O O Si O Si Si Si Si O O Si O O O O O O O Si Si O O Si Si O Si O O O O O O O Hf O O O O O O Hf Hf Hf Hf Hf Hf Hf O O Hf Hf Hf Hf Hf Hf Hf Hf Hf Hf O O O O O Hf O O O Hf O O Hf O O O O O O O O O O O O O Hf O O Hf O O O O O Hf O O O O O Zr Zr Pm O O O Zr O Zr O O Zr O Zr O Pm O O O O O O O", "tags": "00000110011001011111111110001000100000011011111001110100100101001111111022111212111212111222212111111221221221112122111222122212221122221112211211111111111111111111111", "positions_angstrom": [[9.438, 1.567, 7.307], [3.667, 6.087, 7.466], [10.252, 8.343, 5.686], [7.912, 2.169, 7.46], [0.241, 3.894, 8.588], [8.699, 8.154, 12.291], [3.834, 7.687, 13.915], [0.986, 3.529, 7.215], [6.335, 0.138, 7.221], [6.43, 5.087, 11.168], [3.772, 9.435, 11.952], [3.45, 8.221, 8.99], [4.907, 9.695, 5.33], [1.778, 2.579, 10.182], [9.073, 8.654, 8.186], [2.631, 3.037, 12.759], [0.704, 7.002, 11.299], [8.325, 0.801, 10.512], [0.672, 5.478, 10.711], [9.329, 0.556, 18.989], [7.613, 5.952, 17.408], [4.952, 5.527, 10.716], [9.37, 0.659, 11.779], [10.004, 7.064, 12.448], [10.033, 4.892, 9.666], [6.342, 1.71, 7.576], [2.511, 9.424, 8.4], [1.383, 8.343, 5.89], [4.61, 4.588, 14.341], [2.467, 2.821, 7.337], [5.47, 8.047, 7.27], [5.261, 2.635, 6.76], [7.77, 4.19, 13.192], [9.355, 0.16, 6.526], [1.267, 4.969, 6.54], [10.402, 2.577, 6.451], [9.43, 6.233, 8.926], [3.481, 10.419, 5.741], [10.253, 1.352, 8.701], [1.91, 10.457, 9.428], [5.285, 6.257, 9.301], [2.72, 5.62, 6.22], [4.251, 9.867, 16.172], [6.842, 2.56, 11.598], [6.115, 1.795, 9.186], [4.472, 6.765, 11.62], [3.046, 2.902, 11.187], [7.583, 8.795, 5.941], [6.082, 9.27, 6.406], [6.79, 1.284, 10.563], [3.572, 7.883, 12.36], [9.309, 7.747, 9.469], [2.229, 6.995, 5.456], [0.356, 0.704, 11.196], [9.071, 9.065, 6.597], [2.196, 9.582, 5.171], [3.88, 1.515, 11.014], [1.453, 8.596, 7.496], [3.56, 4.339, 5.553], [8.253, 7.872, 10.718], [3.37, 10.364, 7.382], [0.273, 8.053, 10.145], [4.518, 7.212, 8.279], [3.714, 2.834, 6.24], [9.319, 1.886, 12.821], [8.861, 4.176, 10.593], [4.522, 0.376, 11.987], [7.557, 4.045, 11.598], [3.914, 4.246, 10.708], [0.96, 1.205, 9.809], [5.963, 0.103, 11.273], [3.457, 1.497, 5.31], [0.55, 9.692, 21.138], [4.054, 1.918, 21.346], [9.113, 2.518, 15.351], [2.337, 2.504, 15.521], [7.468, 0.274, 14.065], [7.553, 0.446, 22.726], [5.816, 3.276, 19.439], [7.549, 9.692, 21.139], [3.997, 8.715, 17.405], [5.762, 5.761, 19.122], [4.105, 3.264, 17.502], [5.801, 6.853, 23.157], [7.622, 4.54, 19.036], [4.052, 0.444, 22.725], [9.329, 1.658, 17.174], [7.547, 9.95, 18.988], [2.172, 7.207, 17.958], [2.301, 8.283, 21.622], [9.302, 3.036, 21.642], [9.3, 4.41, 23.111], [2.302, 1.596, 23.162], [9.271, 7.226, 17.862], [5.802, 8.283, 21.622], [0.607, 10.056, 19.082], [2.28, 2.156, 17.639], [5.927, 2.089, 17.633], [5.844, 7.171, 17.702], [4.029, 4.634, 19.023], [4.127, 9.994, 19.1], [7.55, 5.702, 22.736], [4.051, 5.703, 22.736], [2.42, 0.626, 19.14], [9.3, 6.852, 23.157], [5.8, 9.657, 23.089], [5.75, 8.545, 19.42], [2.299, 4.41, 23.111], [5.802, 3.035, 21.643], [0.829, 0.716, 17.254], [5.953, 2.461, 15.462], [5.826, 0.622, 19.2], [0.551, 5.702, 22.735], [2.908, 10.099, 15.336], [4.049, 4.443, 21.157], [0.552, 0.446, 22.725], [0.532, 8.644, 17.644], [2.278, 5.748, 19.34], [1.927, 5.367, 14.421], [0.55, 4.444, 21.155], [5.801, 4.411, 23.11], [7.552, 4.445, 21.156], [2.341, 8.577, 19.494], [0.552, 1.921, 21.346], [9.304, 9.655, 23.09], [2.3, 6.852, 23.155], [7.423, 0.63, 17.21], [4.051, 7.166, 21.34], [0.55, 7.166, 21.338], [9.302, 8.282, 21.622], [0.489, 6.063, 17.547], [9.316, 3.322, 19.567], [2.303, 3.035, 21.642], [9.302, 1.595, 23.164], [7.551, 7.166, 21.339], [7.553, 1.92, 21.348], [9.466, -0.155, 15.953], [3.848, 6.082, 17.373], [0.447, 4.563, 19.037], [5.804, 1.595, 23.164], [2.302, 9.658, 23.09], [2.288, 3.265, 19.415], [9.25, 8.56, 19.477], [4.046, 9.691, 21.137], [7.761, 9.369, 15.391], [4.048, 2.692, 14.487], [0.592, 3.371, 14.189], [1.972, 7.528, 15.909], [9.812, 5.15, 14.626], [4.241, 0.705, 17.183], [0.462, 6.763, 14.618], [9.178, 9.673, 12.363], [7.597, 2.172, 14.124], [7.508, 8.524, 17.503], [0.484, 8.757, 14.138], [0.996, 9.561, 15.764], [7.738, 7.828, 13.543], [3.753, 6.175, 15.161], [7.685, 3.131, 17.585], [7.63, 5.836, 14.886], [2.046, 7.416, 12.013], [4.664, 1.102, 13.417], [9.176, 7.492, 15.766], [5.692, 9.545, 15.617], [9.255, 5.804, 19.321], [0.478, 3.186, 17.498], [5.719, 6.791, 15.744]]}, "notes_on_the_results": {"known_limit": "Where our DFT code holds a lanthanide's 4f shell in the core, it uses pslibrary's PAW files with an added f projector. That projector was set by agreement with VASP, so a repeat in VASP isn't wholly independent. "}, "run_times": ["melt and quench of 2 cells with the learned potential PET-MAD, 64 runs (167 atoms): 2,367 to 5,759 s each on 4 vCPUs (AMD EPYC, Intel Xeon).", "r²SCAN relaxation in our DFT code, 127 runs (167 atoms): 127 to 958 s each on 16 vCPUs (AMD EPYC, Intel Xeon).", "HSE06 single point in our DFT code, 4 runs (167 atoms): 510 to 1,216 s each on 16 vCPUs (AMD EPYC, Intel Xeon)."]}